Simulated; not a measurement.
{"fragment": "CH2C(CH2)N", "formula": "C3H4N", "face": "CoSi₂(111)", "about": "Part of a network of reactions for the thermal atomic layer deposition of CoSi2 on itself. The slab was cut from the crystal at rev-vdW-DF2's lattice (a = 5.349 Å), and is 10.7 Å thick, with its lowest 50% of atoms held and Si outermost. In rev-vdW-DF2 it had the lowest surface energy of 18 endings of 9 low-index faces that aren't polar, each in its smallest cell, at chemical potentials midway between those of the film's equilibria with its two neighbouring solids. In rev-vdW-DF2's tests of this slab with Cl, CO and an adatom, a finer k-mesh than the energies' moved an energy of adsorption by up to 0.02 eV (1.6%), a wider cell (where the site was the same) by 0.01 eV (1.2%), and more held layers by 0.09 eV (7.5%), where the percentages are of those energies' mean size.", "method": "Plane-wave PAW DFT. rev-vdW-DF2 made the structures and vibrations, from starts that learned potentials proposed, and r²SCAN+rVV10, optB88-vdW and RPBE are single points on those structures. optB88-vdW is close kin to rev-vdW-DF2, so their agreement shows little, and RPBE has no dispersion, so it binds large fragments too weakly. A star marks what is adsorbed. Each fragment is alone in its cell on a clean face, where a film that grows is crowded and rough. Energies are electronic, with no zero-point energy unless they say so. The slab is Co36Si72, with its lowest 54 atoms held, in a cell of 1.12 nm² by 27.5 Å, with a dipole correction. Its k-mesh is 2×2 shifted for structures and 3×3 shifted for energies, which are extrapolated from a Gaussian smearing of 0.2 eV. Each energy had a search for lower electronic states. rev-vdW-DF2's also tested for a magnet, and the other methods have spin only where it found one. Free molecules and solids were relaxed in rev-vdW-DF2 too, in cells and meshes of their own, and each method has one cutoff for them and the slab. Atoms count as bonded within 1.22 times the sum of their covalent radii plus 0.1 Å, and hollows of different stacking aren't told apart. Wavenumbers are with the slab held still, so by the reduced mass the stretch of a bond to one of its atoms is too low, by up to about half where that atom is much the lighter.", "search": "The learned potential PET-MAD relaxed 112 starts, which were made by docking it at random sites. It then tried 64 changes to the lowest. Another learned potential relaxed 144 more starts. DFT relaxed 3 of the proposed structures.", "known_errors": ["Against 9 binding energies of H, O and small molecules on Ru, Rh and Ir, derived from measurements, the mean absolute error was 0.33 eV (29% of the mean size) in rev-vdW-DF2, 0.49 (43%) in r²SCAN+rVV10, 0.33 (29%) in optB88-vdW and 0.29 (25%) in RPBE. In rev-vdW-DF2, all of them were too strong. RPBE's error is mostly that of NH₃ and two alkanes, which it binds too weakly or not at all. In rev-vdW-DF2, 7 differences between them of over 0.2 eV (0.61 on average) were 25% off, and 100% had the right sign. So rev-vdW-DF2 missed our pass mark (0.2 eV and 25%, with differences under 50% off and 85% right in sign). Trends between faces are barely tested. No measured case had a halogen, a precursor or a large ligand, or was on Mo or a compound.", "A random 75 early fragments were searched again, about three times as hard and from another seed. In rev-vdW-DF2 that found a state over 0.1 eV lower (3% of a mean formation energy) in 6 of them, by at most 0.8 eV. The larger ones among them had had about 50 to 65 starts on PET-MAD, where later ones have 112."], "first_starts_that_became_something_else_on_PET-MAD": {"cyclo[C(CH2)CH2N]*": 11, "CH2CN* + CH2*": 1, "cyclo[C(N)CH2CH2]*": 1}, "formation_energy_eV": {"reaction": "3 CH4(g) + NH3(g) → CH2C(CH2)N* + 5.5 H2(g)", "rev-vdW-DF2": 2.95, "r²SCAN+rVV10": 3.23, "optB88-vdW": 2.9, "RPBE": 4.32, "range": "1.42 eV, 42% of their mean size (0.33 eV without RPBE)", "signs": "agree"}, "in_rev-vdW-DF2": {"bonded": "C to 1 Si (×2); N to 1 Co and 1 Si", "bonds_to_the_slab_Å": {"C1–Si(s)": [2.07], "C5–Si(s)": [1.95], "N8–Si(s)": [1.75], "N8–Co(s)": [2.04]}, "own_bonds_Å": {"C1–H2": 1.1, "C1–H3": 1.1, "C1–C4": 1.47, "C4–C5": 1.48, "C5–H6": 1.1, "C5–H7": 1.1, "C4–N8": 1.33}, "bader_charge_e": -1.81, "bader_charges_e": {"C1": -0.45, "H2": 0.03, "H3": 0.05, "C4": 0.56, "C5": -0.56, "H6": 0.05, "H7": 0.03, "N8": -1.52}, "work_function_eV": {"clean": 5.15, "with_it": 4.58}, "d_band_centre_of_the_bonded_atoms_when_clean_eV": -1.26, "largest_move_of_a_slab_atom_Å": 0.21, "poses_and_their_eV_above_it_on_the_structures_mesh": [["C to 1 Si (×2); N to 1 Co and 1 Si", 0.0], ["C to 1 Si (×2); C to 1 Co; N to 1 Co and 1 Si", 0.29]], "structure_Å": "C1 0.00 0.00 1.96; H2 0.64 -0.51 2.69; H3 -1.06 -0.15 2.19; C4 0.37 1.41 1.74; C5 1.78 1.82 1.89; H6 1.86 2.81 2.37; H7 2.43 1.09 2.38; N8 -0.42 2.28 1.12; Si(s) 0.20 -0.93 0.12; Si(s) 2.24 2.14 0.02; Co(s) 0.25 3.25 -0.55; Si(s) -1.77 2.08 0.02"}, "run_times": ["a search for a fragment's poses with the learned potential PET-MAD (116 atoms): 593 s on 16 vCPUs (AMD EPYC).", "relaxations with a learned potential, and not DFT (116 atoms): 27 s on one shared H100.", "rev-vdW-DF2 relaxation of a slab, 4 runs (108 to 116 atoms): 32 to 221 s each on 16 vCPUs (AMD EPYC).", "rev-vdW-DF2 single point on a slab, with a search for lower electronic states, 3 runs (108 to 116 atoms): 19 to 395 s each on 16 vCPUs (AMD EPYC).", "r²SCAN+rVV10 single point on a slab, with a search for lower electronic states, 2 runs (108 to 116 atoms): 115 to 192 s each on 16 vCPUs (AMD EPYC).", "optB88-vdW single point on a slab, with a search for lower electronic states, 2 runs (108 to 116 atoms): 45 to 72 s each on 16 vCPUs (AMD EPYC).", "RPBE single point on a slab, with a search for lower electronic states, 2 runs (108 to 116 atoms): 34 to 36 s each on 16 vCPUs (AMD EPYC).", "rev-vdW-DF2 force constants of an adsorbate by finite differences in the DFT code, 2 runs (116 atoms): 284 to 392 s each on 16 vCPUs (AMD EPYC)."]}